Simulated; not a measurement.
{"series": "Core levels of the products of the adsorption of SiMe2Cl2 on Ru(0001)", "what_changes": "how the surface is ended", "about": "These values are gathered from the members' own records, and the series may have further members that aren't given here. A pair of members is compared in the methods that have both. The methods disagree on it if two put it in opposite orders, each by more than any stated margin, and it's otherwise too close to tell if one is within that margin. Signs are counted likewise. A percentage is null where the mean size is within the margin. Agreement between methods doesn't show that they're right.", "quantities": [{"quantity": "Si 2p3/2 binding energy from the Fermi level, in eV", "methods_and_checks": ["Plane-wave PAW DFT in VASP 6.6.1, as the difference of total energies with and without a core hole, corrected on a surface for the hole's periodic images. Each functional takes the same structure, which r²SCAN+rVV10 in our DFT code relaxed, mostly from a learned potential's proposal. Each element's binding energies are tied to one measured line, so the functionals' agreement on their size shows little, and it's their changes between members that test them. The runs have a frozen core, and on our test molecules r²SCAN's 2p shifts of Al, Si, P and S were on average 6 to 7% larger than all-electron PySCF's, by up to 0.6 eV, and some metals' were off by as large a share or more. A small shift whose initial- and final-state parts nearly cancel can be off by a larger one. A member with unlike atoms of an element gives the sort that its note names. Unless the quantity names an element, that atom can be of another element from one member to the next, as the one that binds comes first. Outside metals each face has its own zero, its vacuum level, so a change of binding energy between faces includes that of their potentials, and spectra wouldn't show it as it stands. Members can differ in their site and coverage, and their own records have the known errors."], "members": [{"member": "bare Ru(0001)", "note": "2p3/2 of Si in C2H6ClSi, bonded to 2 C and Cl, and to 2 Ru of the surface; its sort is unchecked against measurements", "r²SCAN": 100.15, "RPBE": 100.17, "PBEsol": 100.19}, {"member": "Ru(0001), with a quarter layer of O in hcp hollows (2×2)", "note": "2p3/2 of Si in C2H6ClSi, bonded to 2 C and Cl, and to O of the surface; its sort is unchecked against measurements", "r²SCAN": 101.34, "RPBE": 101.29, "PBEsol": 101.24}], "agreement": {"margin": 0.1, "all methods": {"on_each_member's_sign": {"agree": 2, "disagree": 0}, "on_each_pair's_order": {"agree": 1, "disagree": 0}}, "RPBE against r²SCAN": {"on_each_member's_sign": {"agree": 2, "disagree": 0}, "on_each_pair's_order": {"agree": 1, "disagree": 0}, "mean_difference": -0.015, "mean_absolute_difference_as_percent_of_the_mean_size": 0.0, "mean_absolute_difference_in_changes_between_members_as_percent_of_their_mean_size": 5.9}, "PBEsol against r²SCAN": {"on_each_member's_sign": {"agree": 2, "disagree": 0}, "on_each_pair's_order": {"agree": 1, "disagree": 0}, "mean_difference": -0.03, "mean_absolute_difference_as_percent_of_the_mean_size": 0.1, "mean_absolute_difference_in_changes_between_members_as_percent_of_their_mean_size": 11.8}}}, {"quantity": "shift from free SiMe2Cl2's Si bonded to 2 C and 2 Cl, in eV", "methods_and_checks": ["Plane-wave PAW DFT in VASP 6.6.1, as the difference of total energies with and without a core hole, corrected on a surface for the hole's periodic images. Each functional takes the same structure, which r²SCAN+rVV10 in our DFT code relaxed, mostly from a learned potential's proposal. Each element's binding energies are tied to one measured line, so the functionals' agreement on their size shows little, and it's their changes between members that test them. The runs have a frozen core, and on our test molecules r²SCAN's 2p shifts of Al, Si, P and S were on average 6 to 7% larger than all-electron PySCF's, by up to 0.6 eV, and some metals' were off by as large a share or more. A small shift whose initial- and final-state parts nearly cancel can be off by a larger one. A member with unlike atoms of an element gives the sort that its note names. Unless the quantity names an element, that atom can be of another element from one member to the next, as the one that binds comes first. Outside metals each face has its own zero, its vacuum level, so a change of binding energy between faces includes that of their potentials, and spectra wouldn't show it as it stands. Members can differ in their site and coverage, and their own records have the known errors."], "members": [{"member": "bare Ru(0001)", "note": "2p3/2 of Si in C2H6ClSi, bonded to 2 C and Cl, and to 2 Ru of the surface; counted from free SiMe2Cl2's Si bonded to 2 C and 2 Cl; its sort is unchecked against measurements", "r²SCAN": -2.86, "RPBE": -2.87, "PBEsol": -2.61}, {"member": "Ru(0001), with a quarter layer of O in hcp hollows (2×2)", "note": "2p3/2 of Si in C2H6ClSi, bonded to 2 C and Cl, and to O of the surface; counted from free SiMe2Cl2's Si bonded to 2 C and 2 Cl; its sort is unchecked against measurements", "r²SCAN": -1.51, "RPBE": -1.59, "PBEsol": -1.44}], "agreement": {"margin": 0.1, "all methods": {"on_each_member's_sign": {"agree": 2, "disagree": 0}, "on_each_pair's_order": {"agree": 1, "disagree": 0}}, "RPBE against r²SCAN": {"on_each_member's_sign": {"agree": 2, "disagree": 0}, "on_each_pair's_order": {"agree": 1, "disagree": 0}, "mean_difference": -0.045, "mean_absolute_difference_as_percent_of_the_mean_size": 2.1, "mean_absolute_difference_in_changes_between_members_as_percent_of_their_mean_size": 5.2}, "PBEsol against r²SCAN": {"on_each_member's_sign": {"agree": 2, "disagree": 0}, "on_each_pair's_order": {"agree": 1, "disagree": 0}, "mean_difference": 0.16, "mean_absolute_difference_as_percent_of_the_mean_size": 7.3, "mean_absolute_difference_in_changes_between_members_as_percent_of_their_mean_size": 13.3}}}, {"quantity": "Cl 2p3/2 binding energy from the Fermi level, in eV", "methods_and_checks": ["Plane-wave PAW DFT in VASP 6.6.1, as the difference of total energies with and without a core hole, corrected on a surface for the hole's periodic images. Each functional takes the same structure, which r²SCAN+rVV10 in our DFT code relaxed, mostly from a learned potential's proposal. Each element's binding energies are tied to one measured line, so the functionals' agreement on their size shows little, and it's their changes between members that test them. The runs have a frozen core, and on our test molecules r²SCAN's 2p shifts of Al, Si, P and S were on average 6 to 7% larger than all-electron PySCF's, by up to 0.6 eV, and some metals' were off by as large a share or more. A small shift whose initial- and final-state parts nearly cancel can be off by a larger one. A member with unlike atoms of an element gives the sort that its note names. Unless the quantity names an element, that atom can be of another element from one member to the next, as the one that binds comes first. Outside metals each face has its own zero, its vacuum level, so a change of binding energy between faces includes that of their potentials, and spectra wouldn't show it as it stands. Members can differ in their site and coverage, and their own records have the known errors."], "members": [{"member": "bare Ru(0001)", "note": "2p3/2 of Cl, bonded to 3 Ru of the surface; its sort is unchecked against measurements", "r²SCAN": 198.89, "RPBE": 198.96, "PBEsol": 199.01}, {"member": "Ru(0001), with a quarter layer of O in hcp hollows (2×2)", "note": "2p3/2 of Cl, bonded to 3 Ru of the surface; its sort is unchecked against measurements", "r²SCAN": 198.54, "RPBE": 198.62, "PBEsol": 198.68}], "agreement": {"margin": 0.1, "all methods": {"on_each_member's_sign": {"agree": 2, "disagree": 0}, "on_each_pair's_order": {"agree": 1, "disagree": 0}}, "RPBE against r²SCAN": {"on_each_member's_sign": {"agree": 2, "disagree": 0}, "on_each_pair's_order": {"agree": 1, "disagree": 0}, "mean_difference": 0.075, "mean_absolute_difference_as_percent_of_the_mean_size": 0.0, "mean_absolute_difference_in_changes_between_members_as_percent_of_their_mean_size": 2.9}, "PBEsol against r²SCAN": {"on_each_member's_sign": {"agree": 2, "disagree": 0}, "on_each_pair's_order": {"agree": 1, "disagree": 0}, "mean_difference": 0.13, "mean_absolute_difference_as_percent_of_the_mean_size": 0.1, "mean_absolute_difference_in_changes_between_members_as_percent_of_their_mean_size": 5.7}}}, {"quantity": "shift from free SiMe2Cl2's Cl bonded to Si, in eV", "methods_and_checks": ["Plane-wave PAW DFT in VASP 6.6.1, as the difference of total energies with and without a core hole, corrected on a surface for the hole's periodic images. Each functional takes the same structure, which r²SCAN+rVV10 in our DFT code relaxed, mostly from a learned potential's proposal. Each element's binding energies are tied to one measured line, so the functionals' agreement on their size shows little, and it's their changes between members that test them. The runs have a frozen core, and on our test molecules r²SCAN's 2p shifts of Al, Si, P and S were on average 6 to 7% larger than all-electron PySCF's, by up to 0.6 eV, and some metals' were off by as large a share or more. A small shift whose initial- and final-state parts nearly cancel can be off by a larger one. A member with unlike atoms of an element gives the sort that its note names. Unless the quantity names an element, that atom can be of another element from one member to the next, as the one that binds comes first. Outside metals each face has its own zero, its vacuum level, so a change of binding energy between faces includes that of their potentials, and spectra wouldn't show it as it stands. Members can differ in their site and coverage, and their own records have the known errors."], "members": [{"member": "bare Ru(0001)", "note": "2p3/2 of Cl, bonded to 3 Ru of the surface; counted from free SiMe2Cl2's Cl bonded to Si; its sort is unchecked against measurements", "r²SCAN": -1.88, "RPBE": -1.92, "PBEsol": -1.62}, {"member": "Ru(0001), with a quarter layer of O in hcp hollows (2×2)", "note": "2p3/2 of Cl, bonded to 3 Ru of the surface; counted from free SiMe2Cl2's Cl bonded to Si; its sort is unchecked against measurements", "r²SCAN": -2.07, "RPBE": -2.1, "PBEsol": -1.83}], "agreement": {"margin": 0.1, "all methods": {"on_each_member's_sign": {"agree": 2, "disagree": 0}, "on_each_pair's_order": {"agree": 1, "disagree": 0}}, "RPBE against r²SCAN": {"on_each_member's_sign": {"agree": 2, "disagree": 0}, "on_each_pair's_order": {"agree": 1, "disagree": 0}, "mean_difference": -0.035, "mean_absolute_difference_as_percent_of_the_mean_size": 1.8, "mean_absolute_difference_in_changes_between_members_as_percent_of_their_mean_size": 5.3}, "PBEsol against r²SCAN": {"on_each_member's_sign": {"agree": 2, "disagree": 0}, "on_each_pair's_order": {"agree": 1, "disagree": 0}, "mean_difference": 0.25, "mean_absolute_difference_as_percent_of_the_mean_size": 12.7, "mean_absolute_difference_in_changes_between_members_as_percent_of_their_mean_size": 10.5}}}, {"quantity": "C 1s binding energy from the Fermi level, in eV", "methods_and_checks": ["Plane-wave PAW DFT in VASP 6.6.1, as the difference of total energies with and without a core hole, corrected on a surface for the hole's periodic images. Each functional takes the same structure, which r²SCAN+rVV10 in our DFT code relaxed, mostly from a learned potential's proposal. Each element's binding energies are tied to one measured line, so the functionals' agreement on their size shows little, and it's their changes between members that test them. The runs have a frozen core, and on our test molecules r²SCAN's 2p shifts of Al, Si, P and S were on average 6 to 7% larger than all-electron PySCF's, by up to 0.6 eV, and some metals' were off by as large a share or more. A small shift whose initial- and final-state parts nearly cancel can be off by a larger one. A member with unlike atoms of an element gives the sort that its note names. Unless the quantity names an element, that atom can be of another element from one member to the next, as the one that binds comes first. Outside metals each face has its own zero, its vacuum level, so a change of binding energy between faces includes that of their potentials, and spectra wouldn't show it as it stands. Members can differ in their site and coverage, and their own records have the known errors."], "members": [{"member": "bare Ru(0001)", "note": "1s of C in C2H6ClSi, bonded to 3 H and Si, and to Ru of the surface; its sort is unchecked against measurements", "r²SCAN": 283.69, "RPBE": 283.72, "PBEsol": 283.72}, {"member": "Ru(0001), with a quarter layer of O in hcp hollows (2×2)", "note": "1s of C in C2H6ClSi, bonded to 3 H and Si; its own record has a doubt; its sort is unchecked against measurements. With a hole in every cell the work function is under 2 eV, so the species probably draws too many electrons.", "r²SCAN": 284.44, "RPBE": 284.54, "PBEsol": 284.45}], "agreement": {"margin": 0.1, "all methods": {"on_each_member's_sign": {"agree": 2, "disagree": 0}, "on_each_pair's_order": {"agree": 1, "disagree": 0}}, "RPBE against r²SCAN": {"on_each_member's_sign": {"agree": 2, "disagree": 0}, "on_each_pair's_order": {"agree": 1, "disagree": 0}, "mean_difference": 0.065, "mean_absolute_difference_as_percent_of_the_mean_size": 0.0, "mean_absolute_difference_in_changes_between_members_as_percent_of_their_mean_size": 9.3}, "PBEsol against r²SCAN": {"on_each_member's_sign": {"agree": 2, "disagree": 0}, "on_each_pair's_order": {"agree": 1, "disagree": 0}, "mean_difference": 0.02, "mean_absolute_difference_as_percent_of_the_mean_size": 0.0, "mean_absolute_difference_in_changes_between_members_as_percent_of_their_mean_size": 2.7}}}, {"quantity": "shift from free SiMe2Cl2's C bonded to 3 H and Si, in eV", "methods_and_checks": ["Plane-wave PAW DFT in VASP 6.6.1, as the difference of total energies with and without a core hole, corrected on a surface for the hole's periodic images. Each functional takes the same structure, which r²SCAN+rVV10 in our DFT code relaxed, mostly from a learned potential's proposal. Each element's binding energies are tied to one measured line, so the functionals' agreement on their size shows little, and it's their changes between members that test them. The runs have a frozen core, and on our test molecules r²SCAN's 2p shifts of Al, Si, P and S were on average 6 to 7% larger than all-electron PySCF's, by up to 0.6 eV, and some metals' were off by as large a share or more. A small shift whose initial- and final-state parts nearly cancel can be off by a larger one. A member with unlike atoms of an element gives the sort that its note names. Unless the quantity names an element, that atom can be of another element from one member to the next, as the one that binds comes first. Outside metals each face has its own zero, its vacuum level, so a change of binding energy between faces includes that of their potentials, and spectra wouldn't show it as it stands. Members can differ in their site and coverage, and their own records have the known errors."], "members": [{"member": "bare Ru(0001)", "note": "1s of C in C2H6ClSi, bonded to 3 H and Si, and to Ru of the surface; counted from free SiMe2Cl2's C bonded to 3 H and Si; its sort is unchecked against measurements", "r²SCAN": -1.78, "RPBE": -1.89, "PBEsol": -1.68}, {"member": "Ru(0001), with a quarter layer of O in hcp hollows (2×2)", "note": "1s of C in C2H6ClSi, bonded to 3 H and Si; counted from free SiMe2Cl2's C bonded to 3 H and Si; its own record has a doubt; its sort is unchecked against measurements. With a hole in every cell the work function is under 2 eV, so the species probably draws too many electrons.", "r²SCAN": -0.87, "RPBE": -0.92, "PBEsol": -0.82}], "agreement": {"margin": 0.1, "all methods": {"on_each_member's_sign": {"agree": 2, "disagree": 0}, "on_each_pair's_order": {"agree": 1, "disagree": 0}}, "RPBE against r²SCAN": {"on_each_member's_sign": {"agree": 2, "disagree": 0}, "on_each_pair's_order": {"agree": 1, "disagree": 0}, "mean_difference": -0.08, "mean_absolute_difference_as_percent_of_the_mean_size": 6.0, "mean_absolute_difference_in_changes_between_members_as_percent_of_their_mean_size": 6.6}, "PBEsol against r²SCAN": {"on_each_member's_sign": {"agree": 2, "disagree": 0}, "on_each_pair's_order": {"agree": 1, "disagree": 0}, "mean_difference": 0.075, "mean_absolute_difference_as_percent_of_the_mean_size": 5.7, "mean_absolute_difference_in_changes_between_members_as_percent_of_their_mean_size": 5.5}}}, {"quantity": "shift from the substrate's own line, of a surface atom that the species has changed, in eV", "methods_and_checks": ["Plane-wave PAW DFT in VASP 6.6.1, as the difference of total energies with and without a core hole, corrected on a surface for the hole's periodic images. Each functional takes the same structure, which r²SCAN+rVV10 in our DFT code relaxed, mostly from a learned potential's proposal. Each element's binding energies are tied to one measured line, so the functionals' agreement on their size shows little, and it's their changes between members that test them. The runs have a frozen core, and on our test molecules r²SCAN's 2p shifts of Al, Si, P and S were on average 6 to 7% larger than all-electron PySCF's, by up to 0.6 eV, and some metals' were off by as large a share or more. A small shift whose initial- and final-state parts nearly cancel can be off by a larger one. A member with unlike atoms of an element gives the sort that its note names. Unless the quantity names an element, that atom can be of another element from one member to the next, as the one that binds comes first. Outside metals each face has its own zero, its vacuum level, so a change of binding energy between faces includes that of their potentials, and spectra wouldn't show it as it stands. Members can differ in their site and coverage, and their own records have the known errors."], "members": [{"member": "bare Ru(0001)", "note": "3d5/2 of surface Ru bonded to 9 Ru, and to Si of the species; its sort is unchecked against measurements", "r²SCAN": -0.38, "RPBE": -0.37, "PBEsol": -0.38}, {"member": "Ru(0001), with a quarter layer of O in hcp hollows (2×2)", "note": "3d5/2 of surface Ru bonded to 9 Ru, and to Cl of the species; its sort is unchecked against measurements", "r²SCAN": -0.35, "RPBE": -0.33, "PBEsol": -0.3}], "agreement": {"margin": 0.1, "all methods": {"on_each_member's_sign": {"agree": 2, "disagree": 0}, "on_each_pair's_order": {"agree": 0, "disagree": 0, "too_close_to_tell": 1}}, "RPBE against r²SCAN": {"on_each_member's_sign": {"agree": 2, "disagree": 0}, "on_each_pair's_order": {"agree": 0, "disagree": 0, "too_close_to_tell": 1}, "mean_difference": 0.015, "mean_absolute_difference_as_percent_of_the_mean_size": 4.1, "mean_absolute_difference_in_changes_between_members_as_percent_of_their_mean_size": null}, "PBEsol against r²SCAN": {"on_each_member's_sign": {"agree": 2, "disagree": 0}, "on_each_pair's_order": {"agree": 0, "disagree": 0, "too_close_to_tell": 1}, "mean_difference": 0.025, "mean_absolute_difference_as_percent_of_the_mean_size": 6.8, "mean_absolute_difference_in_changes_between_members_as_percent_of_their_mean_size": null}}}]}